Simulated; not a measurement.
{"material": "amorphous SiO₂/largely crystalline HfO₂ with an oxide layer of 50% W and 50% Zr", "family": "dipole layers between amorphous silica and largely crystalline hafnia", "design": {"dopant": "W", "codopant": "Zr", "share": 50}, "added_cations_1e14_per_cm2": {"W": 3.63, "Zr": 3.63}, "method": "Learned potentials made this structure. NEP89 quenched the two films, and PET-MAD relaxed them, and then, with every mass set to 25 u, melted the middle of the stack at 5000 K, held it at 3200 K for 4.5 ps, cooled it to 1400 K in 9 ps and then to 100 K, and relaxed it. r²SCAN at 500 eV (PAW, Γ point, dipole correction) then relaxed it for up to 12 steps, towards 0.12 eV/Å. Atoms tagged 0 stayed where the potentials put them, and those tagged 2 moved as one body. The undoped stacks' and crystalline oxides' values were calculated beforehand in the DFT code, with the same PAW files. A threshold shift is the vacuum step of a blank, which is the same stack with a layer of HfO₂, less this stack's.", "check_against_measurements": "This method missed its check: for six elements, differences between mean shifts were 0.32 V off, where 0.25 was allowed and predicting no change gives 0.44. That supports a large change's direction, and not its size. The other quantities are unchecked. No measured shift was compared for W. No measured shift was compared for Zr.", "limits": "There is no silicon channel, gate metal or fixed charge, and the layer was put at the interface by hand. The potentials have no explicit long-range electrostatics. PET-MAD's energies favour large dipoles more than r²SCAN's do, so it probably exaggerates differences between layers. The slab's free faces can set its gap. The melt's height is fixed by an assumed volume for each oxide, which the added thickness mostly repeats.", "note": "This is one small glass. Its step scatters from glass to glass by 0.6 to 1.2 V, depending on the layer, so only the mean of many is a prediction. A state's shares are as the DFT code divides it among the atoms, and another division would give other shares.", "zero_of_the_shifts": "The blank only adds HfO₂ to HfO₂, which should shift nothing, yet its vacuum step lies 0.26 ± 0.05 V from that of the stack with no layer, for an unknown cause. So the zero of these shifts is unsure by about that much, and those from the blank were mostly more negative than the measured ones. This layer's mean shift is negative from the blank and positive from the stack with no layer, so the calculation doesn't show which way it moves a threshold.", "threshold_shift_of_all_cells_V": {"mean": -0.053, "standard_error": 0.065, "cells": 128, "mean_from_the_stack_with_no_layer": 0.211}, "r2SCAN": {"vacuum_step_hafnia_less_silica_eV": -1.837, "slab_gap_eV": 2.84, "highest_filled_state_shares": {"O": 0.94, "Si": 0.01, "Hf": 0.02, "Zr": 0.03, "W": 0.0}, "lowest_empty_state_shares": {"O": 0.38, "Si": 0.0, "Hf": 0.05, "Zr": 0.01, "W": 0.56}, "threshold_shift_V": 0.266, "largest_force_left_eV_per_angstrom": 0.671, "dopants": {"W": {"effective_coordination_number": 5.09, "oxygen_bond_angstrom": 1.863, "share_of_its_oxygens_on_Si": 0.15, "share_of_its_oxygens_on_Hf": 0.65}, "Zr": {"effective_coordination_number": 4.4, "oxygen_bond_angstrom": 2.028, "share_of_its_oxygens_on_Si": 0.17, "share_of_its_oxygens_on_Hf": 0.61}}, "Si_O_Si_bridges": 45, "oxygens_on_one_Si": 6, "O_O_bonds": 0}, "structure_from_the_learned_potentials": {"cell_angstrom": [10.5, 10.5, 30.0], "elements": "O Si Si O O Si Si O O Si O O O O O O Si Si O O O O O Si O O O O O Si O O Si Si Si O O O O O Si O Si O O Si O Si O O O O O O Si Si Si O Si O Si O O O O O Si Si Si O O O O O O O Hf O O Hf Hf O Hf O Hf O O Hf O O O Hf O O Hf O Hf O O Hf O O O O Hf O O O Hf Hf O O O Hf O Hf O Hf O O O Hf O Hf O Hf O O O Hf O O Hf O O Hf O Hf O O O Hf O O O O O O O O O O O Zr Zr O O O O W O O O O W Zr O W O O Zr W", "tags": "0111011010010010000011001111000001011000110100110100011000110100110110001221211212112121121222211112112222122112222121112112211212111221221121221111111111111111111111111111", "positions_angstrom": [[3.617, 1.126, 7.369], [0.256, 1.854, 11.522], [8.034, 0.767, 11.811], [8.026, 0.913, 10.188], [2.63, 7.328, 5.543], [6.903, 5.478, 11.578], [3.131, 1.414, 11.315], [6.095, 4.151, 5.78], [9.355, 4.949, 13.106], [1.507, 3.139, 6.165], [9.418, 0.23, 5.996], [2.262, 8.387, 10.087], [2.141, 4.634, 5.926], [0.182, 6.115, 5.988], [6.024, 2.728, 10.095], [10.441, 2.784, 5.833], [6.279, 2.517, 5.97], [1.749, 6.162, 6.319], [7.219, 9.412, 6.848], [8.988, 1.961, 7.919], [3.76, 0.009, 10.895], [0.061, 1.285, 10.01], [2.459, 2.173, 5.269], [8.832, 9.543, 6.949], [6.321, 4.096, 12.198], [5.87, 6.063, 10.501], [8.026, 9.703, 12.178], [2.788, 9.078, 12.743], [9.32, 8.074, 6.553], [2.61, 7.685, 8.638], [4.846, 8.746, 6.31], [6.202, 2.205, 7.569], [6.778, 5.261, 6.77], [9.303, 8.696, 12.214], [9.443, 6.507, 6.924], [0.104, 9.584, 12.548], [6.7, 1.499, 12.348], [1.699, 2.822, 7.76], [9.465, 6.393, 8.556], [7.808, 2.2, 5.518], [0.288, 4.899, 12.256], [9.249, 7.926, 10.768], [3.26, 8.761, 6.086], [0.282, 5.875, 10.954], [5.09, 1.649, 5.253], [9.194, 1.832, 6.295], [2.666, 2.002, 9.909], [3.295, 8.992, 11.247], [9.324, 9.931, 8.448], [8.272, 5.409, 10.701], [3.969, 6.852, 8.952], [2.619, 8.9, 7.564], [6.53, 4.688, 8.27], [1.702, 1.266, 12.167], [5.801, 2.666, 11.687], [3.077, 2.262, 8.396], [6.088, 8.315, 7.216], [6.265, 6.781, 6.725], [9.447, 6.421, 10.189], [8.073, 10.365, 14.874], [3.602, 1.123, 5.738], [4.231, 2.366, 12.038], [8.343, 5.433, 6.426], [1.749, 6.509, 7.926], [4.672, 8.162, 11.158], [1.324, 5.26, 13.422], [5.746, 3.326, 8.647], [9.24, 0.906, 9.134], [5.188, 7.358, 9.876], [5.972, 8.356, 8.848], [3.092, 10.142, 5.236], [4.138, 3.494, 8.496], [4.123, 9.556, 20.864], [0.24, 7.875, 22.741], [0.289, 9.626, 24.696], [1.359, 9.68, 20.963], [1.654, 9.624, 23.221], [6.569, 5.948, 20.978], [8.967, 7.937, 19.075], [6.903, 2.618, 23.239], [10.413, 7.894, 20.614], [5.492, 0.872, 22.751], [6.911, 3.93, 16.846], [1.027, 1.167, 18.905], [9.495, 4.369, 24.331], [6.618, 9.711, 21.135], [8.347, 9.622, 24.761], [10.357, 4.388, 20.674], [1.429, 8.323, 14.937], [8.015, 4.368, 22.952], [6.724, 2.68, 21.089], [6.903, 6.119, 23.239], [3.09, 9.622, 24.755], [8.349, 6.122, 24.761], [1.654, 2.624, 23.218], [1.134, 4.295, 19.147], [5.068, 7.752, 20.668], [6.297, 3.538, 18.874], [7.151, 5.687, 17.616], [6.906, 9.62, 23.234], [6.477, 7.922, 19.301], [6.599, 0.973, 19.278], [5.533, 2.618, 24.711], [5.488, 4.367, 22.753], [1.653, 6.124, 23.22], [2.769, 7.875, 22.937], [1.362, 6.121, 21.03], [8.018, 7.87, 22.947], [9.493, 7.871, 24.331], [5.181, 4.287, 20.562], [8.626, 4.286, 19.46], [5.489, 7.863, 22.752], [8.348, 2.618, 24.764], [9.495, 0.871, 24.33], [5.534, 6.116, 24.712], [7.744, 9.611, 19.458], [0.238, 4.373, 22.739], [5.13, 0.828, 20.683], [9.002, 0.9, 19.038], [3.664, 7.755, 19.124], [0.29, 2.624, 24.696], [2.579, 2.637, 19.425], [1.139, 7.813, 19.02], [4.236, 4.372, 24.333], [5.533, 9.62, 24.702], [2.512, 6.017, 19.305], [1.927, 6.196, 17.022], [2.772, 0.872, 22.935], [9.263, 2.511, 20.849], [4.237, 7.871, 24.333], [3.238, 1.067, 14.732], [9.781, 8.934, 16.67], [10.47, 0.834, 20.623], [2.768, 4.376, 22.937], [0.289, 6.122, 24.697], [1.133, 8.102, 16.844], [0.243, 0.878, 22.739], [4.238, 0.871, 24.331], [1.337, 2.571, 21.091], [4.026, 5.982, 20.822], [8.02, 0.87, 22.944], [7.806, 6.307, 19.367], [3.091, 2.623, 24.748], [3.091, 6.125, 24.752], [2.456, 2.325, 17.208], [7.515, 4.731, 15.093], [7.094, 6.362, 12.914], [0.535, 0.698, 15.52], [9.399, 1.514, 12.347], [9.891, 6.134, 15.47], [2.982, 3.929, 15.023], [0.482, 3.434, 11.612], [4.076, 2.63, 20.928], [1.159, 5.108, 15.43], [0.16, 1.775, 16.991], [7.176, 9.66, 17.405], [9.316, 9.649, 20.853], [9.24, 7.645, 13.434], [8.31, 2.65, 17.491], [7.874, 2.48, 19.461], [3.711, 4.324, 19.0], [7.5, 7.495, 15.367], [2.312, 9.535, 17.341], [3.67, 0.877, 19.2], [3.549, 2.448, 15.774], [2.666, 9.557, 19.3], [0.273, 3.511, 16.128], [8.113, 9.086, 16.011], [5.276, 2.789, 16.2], [9.352, 6.173, 20.834], [1.472, 9.972, 13.922], [8.437, 6.097, 14.264]]}, "structure_after_r2SCAN": {"cell_angstrom": [10.5, 10.5, 30.0], "elements": "O Si Si O O Si Si O O Si O O O O O O Si Si O O O O O Si O O O O O Si O O Si Si Si O O O O O Si O Si O O Si O Si O O O O O O Si Si Si O Si O Si O O O O O Si Si Si O O O O O O O Hf O O Hf Hf O Hf O Hf O O Hf O O O Hf O O Hf O Hf O O Hf O O O O Hf O O O Hf Hf O O O Hf O Hf O Hf O O O Hf O Hf O Hf O O O Hf O O Hf O O Hf O Hf O O O Hf O O O O O O O O O O O Zr Zr O O O O W O O O O W Zr O W O O Zr W", "tags": "0111011010010010000011001111000001011000110100110100011000110100110110001221211212112121121222211112112222122112222121112112211212111221221121221111111111111111111111111111", "positions_angstrom": [[3.617, 1.126, 7.369], [0.229, 1.76, 11.537], [7.995, 0.708, 11.779], [8.002, 0.911, 10.168], [2.63, 7.328, 5.543], [6.929, 5.339, 11.491], [3.09, 1.316, 11.335], [6.095, 4.151, 5.78], [9.501, 5.01, 13.102], [1.507, 3.139, 6.165], [9.418, 0.23, 5.996], [2.256, 8.362, 10.081], [2.141, 4.634, 5.926], [0.182, 6.115, 5.988], [5.986, 2.682, 10.084], [10.441, 2.784, 5.833], [6.279, 2.517, 5.97], [1.749, 6.162, 6.319], [7.219, 9.412, 6.848], [8.988, 1.961, 7.919], [3.759, -0.099, 11.057], [0.042, 1.258, 10.006], [2.459, 2.173, 5.269], [8.832, 9.543, 6.949], [6.215, 4.049, 12.159], [5.972, 6.06, 10.439], [7.926, 9.641, 12.108], [2.734, 8.732, 12.738], [9.32, 8.074, 6.553], [2.61, 7.685, 8.638], [4.846, 8.746, 6.31], [6.202, 2.205, 7.569], [6.778, 5.261, 6.77], [9.107, 8.556, 12.33], [9.443, 6.507, 6.924], [0.019, 9.314, 12.467], [6.68, 1.467, 12.331], [1.699, 2.822, 7.76], [9.465, 6.393, 8.556], [7.808, 2.2, 5.518], [0.374, 4.853, 12.173], [9.016, 7.6, 11.004], [3.26, 8.761, 6.086], [0.309, 5.759, 10.828], [5.09, 1.649, 5.253], [9.194, 1.832, 6.295], [2.712, 1.87, 9.89], [3.292, 8.864, 11.269], [9.324, 9.931, 8.448], [8.3, 5.114, 10.638], [3.969, 6.852, 8.952], [2.619, 8.9, 7.564], [6.53, 4.688, 8.27], [1.652, 1.141, 12.142], [5.739, 2.596, 11.667], [3.077, 2.262, 8.396], [6.088, 8.315, 7.216], [6.265, 6.781, 6.725], [9.401, 6.248, 10.178], [7.621, 10.187, 14.748], [3.602, 1.123, 5.738], [4.182, 2.29, 12.058], [8.343, 5.433, 6.426], [1.749, 6.509, 7.926], [4.691, 8.079, 11.16], [1.482, 5.222, 13.261], [5.746, 3.326, 8.647], [9.226, 0.902, 9.126], [5.214, 7.33, 9.854], [5.972, 8.356, 8.848], [3.092, 10.142, 5.236], [4.138, 3.494, 8.496], [3.886, 8.892, 20.583], [-0.01, 7.215, 22.432], [0.039, 8.966, 24.387], [1.117, 9.062, 20.647], [1.404, 8.964, 22.912], [6.345, 5.291, 20.658], [8.793, 7.277, 18.706], [6.653, 1.958, 22.93], [10.173, 7.247, 20.316], [5.242, 0.213, 22.442], [6.755, 3.312, 16.547], [0.703, 0.717, 18.578], [9.245, 3.709, 24.022], [6.374, 9.038, 20.817], [8.097, 8.962, 24.452], [10.142, 3.757, 20.365], [1.228, 7.829, 14.8], [7.765, 3.708, 22.644], [6.492, 2.039, 20.783], [6.653, 5.459, 22.93], [2.84, 8.963, 24.446], [8.099, 5.462, 24.452], [1.404, 1.964, 22.909], [0.922, 3.679, 18.844], [4.857, 7.11, 20.356], [6.097, 2.876, 18.544], [6.832, 5.044, 17.356], [6.656, 8.96, 22.926], [6.285, 7.267, 19.0], [6.344, 0.326, 18.975], [5.283, 1.958, 24.403], [5.238, 3.707, 22.444], [1.403, 5.465, 22.912], [2.519, 7.215, 22.628], [1.125, 5.468, 20.73], [7.768, 7.21, 22.639], [9.243, 7.211, 24.022], [4.948, 3.653, 20.241], [8.441, 3.633, 19.123], [5.239, 7.204, 22.443], [8.098, 1.958, 24.456], [9.245, 0.211, 24.021], [5.284, 5.456, 24.403], [7.509, 8.956, 19.126], [-0.012, 3.713, 22.431], [4.875, 0.166, 20.375], [8.721, 0.277, 18.792], [3.486, 7.113, 18.792], [0.04, 1.964, 24.388], [2.353, 2.012, 19.129], [0.943, 7.163, 18.765], [3.986, 3.712, 24.024], [5.283, 8.96, 24.393], [2.296, 5.386, 18.983], [1.762, 5.657, 16.797], [2.522, 0.212, 22.626], [9.013, 1.879, 20.593], [3.987, 7.211, 24.024], [3.133, 0.471, 14.553], [9.585, 8.833, 16.42], [10.24, 0.206, 20.312], [2.518, 3.716, 22.628], [0.039, 5.462, 24.389], [0.688, 7.523, 16.626], [-0.007, 0.218, 22.43], [3.988, 0.211, 24.023], [1.101, 1.93, 20.798], [3.798, 5.348, 20.52], [7.77, 0.21, 22.636], [7.598, 5.669, 19.052], [2.841, 1.963, 24.439], [2.841, 5.465, 24.444], [2.306, 1.808, 16.954], [7.582, 4.283, 14.906], [7.195, 6.193, 12.841], [0.386, 0.41, 15.213], [9.379, 1.379, 12.356], [9.802, 5.969, 15.54], [2.622, 3.306, 14.673], [0.449, 3.34, 11.647], [3.858, 1.993, 20.616], [1.009, 4.718, 15.186], [-0.156, 1.389, 16.703], [7.003, 9.028, 17.099], [9.08, 8.996, 20.521], [8.888, 7.819, 13.786], [8.145, 2.012, 17.171], [7.646, 1.831, 19.198], [3.501, 3.695, 18.697], [7.228, 6.988, 15.361], [1.9, 8.976, 17.121], [3.39, 0.219, 18.927], [3.338, 1.938, 15.497], [2.438, 8.863, 18.995], [0.054, 3.146, 15.878], [7.962, 8.736, 15.617], [5.068, 2.37, 15.836], [9.111, 5.532, 20.542], [1.377, 9.535, 13.902], [8.311, 5.829, 14.315]]}, "run_times": ["melt and quench of 2 cells with the learned potential PET-MAD, 64 runs (172 atoms): 2,809 to 6,011 s each on 4 vCPUs (AMD EPYC, Intel Xeon).", "r²SCAN relaxation, 128 runs (172 atoms): 131 to 934 s each on 16 vCPUs (AMD EPYC, Intel Xeon).", "HSE06 single point, 4 runs (172 atoms): 763 to 1,164 s each on 16 vCPUs (Intel Xeon)."]}